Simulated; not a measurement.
{"formula": "Ba2Ag4ZnGa3", "space_group": "P-4m2", "property": "optical response and colour of a metal", "method": {"name": "r²SCAN", "program": "dft", "known_error": "In our tests on 21 metals, its reflectance near 633 nm missed the measured one by 4 percentage points in the median, but by 19 to 28 in copper, TiN and AuAl₂, and in an earlier test by 38 in VN."}, "notes": ["The spectrum is that of independent particles, without local fields or spin–orbit coupling. The free electrons' damping isn't calculated, but taken as 0.1 eV. The transitions between bands are smeared by 0.1 eV, and their lifetimes, which would smooth peaks and dips, are left out.", "A reflectance is a flat surface's at normal incidence, and the colour is that of its mirror reflection in daylight. They and ε are means over polarisations. The film is free-standing and has that mean ε, and the sunlight is AM1.5G. The sphere is far smaller than the wavelength, and a value for a range is a mean over photon energy.", "r²SCAN puts the filled d bands of Ag too high, so any transitions from them begin too low, in a true metal by some tenths of an eV.", "The lowest plasmon is taken as the first energy at which ε₁ rises through zero with an ε₂ under 2, or under 5 if that zero is sharp. The strongest peak of energy loss can lie far higher. Over 8 eV ε₁ often grazes zero, so the plasmon can be many eV wide, and another zero could have counted. Its energy hasn't been tested against measurement."], "structure": {"cell": {"a": 4.746, "c": 10.386}, "sites": [["Ba", "2g", 0, 0.5, 0.2532], ["Ag", "1a", 0, 0, 0], ["Ag", "1b", 0.5, 0.5, 0], ["Ag", "2g", 0, 0.5, 0.6232], ["Zn", "1c", 0.5, 0.5, 0.5], ["Ga", "1d", 0, 0, 0.5], ["Ga", "2g", 0, 0.5, 0.8824]], "relaxed_in": "r²SCAN", "starting_structure": "a calculated one from the Alexandria database"}, "values": {"unscreened_plasma_energy_of_free_electrons_eV": 4.15, "least_unscreened_plasma_energy_over_polarisations_eV": 3.75, "polarisation_of_plasmon_and_onset": "across c", "lowest_plasmon_eV": 10.3, "interband_onset_eV": null, "reflectance_percent": {"450 nm": 64, "550 nm": 69, "633 nm": 67, "650 nm": 68}, "permittivity_at_633_nm": {"ε1": -11, "ε2": 16}, "interband_ε2": {"0.5 eV": 63, "0.75 eV": 42, "1 eV": 35, "1.25 eV": 29, "1.5 eV": 29, "2 eV": 15, "3 eV": 5.4, "5 eV": 4.9}, "plasmonic_quality_−ε1/ε2_at_633_nm": 0.72, "colour_CIELAB": {"L*": 86, "a*": -3, "b*": 3, "C*": 4}, "sunlight_absorbed_by_an_opaque_piece_percent": 32, "daylight_through_a_10_nm_film_percent": 29, "width_of_hyperbolic_range_eV": 0.0, "absorption_of_a_small_sphere_in_water_um2_per_um3": {"400 to 700 nm": 27, "700 to 1350 nm": 4.5}, "mean_interband_ε2_from_800_to_2500_nm": 37}, "ground_state": {"method": "r²SCAN", "program": "dft", "energy_above_hull_meV_per_atom": 59, "magnetic_order": "none"}, "notes_on_the_results": {"notes": ["The free electrons' plasma energy is 4.15 eV (4.3 across c and 3.7 along c). The plasmon is given for light polarised across c, where the crystal conducts best. With the transitions between bands, the lowest plasmon lies at 10.30 eV, where that polarisation's ε₁ rises through zero and ε₂, with the free electrons' part, is 1.2.", "For light polarised across c, the ε₂ of the transitions between bands is already over 1 at 0.3 eV, the lowest energy that is looked at, so no onset is given. A clear window, in which it stays under 1 just above the plasmon, is looked for only where the plasmon lies under 5 eV.", "The absorption of a small sphere of it in water has no strong, clear peak between 0.5 and 5 eV, but rises to 76 μm² per μm³ by 5 eV. The sphere's plasmon needs ε₁ near −3.5 and a small ε₂.", "From 3.50 eV to 4.02 eV, ε₁ is negative for one polarisation and positive for another. But to count as hyperbolic it has to be larger in size than ε₂ in both, and no such range is 0.05 eV wide. Within that stretch it comes nearest at 3.72 eV, where ε is −2.5 + 4.3i across c and 0.72 + 5.3i along c."]}, "run_times": {"this_property": ["r²SCAN single point with independent-particle optics (10 atoms, 294 k-points, 147-point k-mesh for the optics, 153 bands, k·p interpolation between the k-points): 2.0 min on 4 vCPUs (AMD EPYC)."]}}